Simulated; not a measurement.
{"formula": "Ga2O3", "space_group": "Pna2_1", "property": "Pockels effect", "method": {"name": "r²SCAN perturbation theory for χ⁽²⁾, the Raman tensors, the Born charges and the vibrations at Γ, in a clamped cell at 0 K and at low optical frequency", "program": "The DFT code, with our own scripts for combining those by Veithen, Gonze and Ghosez's formula", "known_error": "In our tests on ten bulk crystals with gaps over 1.5 eV in r²SCAN, a main entry was typically 16% from the measured one and 0.6 to 1.3 times it, but three or four times off against films of AlN and GaN, and other entries were rougher."}, "notes": ["r is in Voigt's notation, with x, y and z along a, b and c. Symmetry gives the entries that aren't listed, and all change sign in the inverted crystal.", "Each largest value is over all polarisations of the light and directions of the field. The field's sense, which isn't given, is the one that makes r positive, and its parts' signs follow that.", "A field E changes the refractive index n by −n³rE/2.", "The remaining notes are on the crystal's structure and ground state.", "The gap in r²SCAN is typically 20 to 30% too narrow, by our tests."], "caution": "The crystal's structure or ground state is in some doubt; see the notes after the results.", "structure": {"cell": {"a": 5.043, "b": 8.671, "c": 9.285}, "sites": [["Ga", "4a", 0.1788, 0.0319, 0], ["Ga", "4a", 0.1785, 0.3483, 0.2023], ["Ga", "4a", 0.1875, 0.6617, 0.013], ["Ga", "4a", 0.1922, 0.3493, 0.7907], ["O", "4a", 0.021, 0.1675, 0.1422], ["O", "4a", 0.0221, 0.4881, 0.637], ["O", "4a", 0.0272, 0.8247, 0.1306], ["O", "4a", 0.1509, 0.0019, 0.4075], ["O", "4a", 0.1508, 0.6708, 0.375], ["O", "4a", 0.1536, 0.3409, 0.4018]], "relaxed_in": "r²SCAN", "starting_structure": "a calculated one from the Materials Cloud three-dimensional crystals database, as copied in the data set Massive Atomic Diversity"}, "values": {"largest_r_pm_per_V": 0.82, "largest_n3r_pm_per_V": 6.29, "largest_n3r_over_the_permittivity_along_the_field_pm_per_V": 0.35, "of_the_largest_r": {"light_polarised": "at θ = 45° from z and φ = 0° from x", "field": "at θ = 78° from z and φ = 0° from x", "electrons_part_pm_per_V": 0.05, "ions_part_pm_per_V": 0.77, "clamped_permittivity_along_the_field": 17.8, "vibrations_that_give_most": [{"frequency_cm-1": 86, "part_pm_per_V": 0.43, "kinetic_energy": "66% on Ga and 34% on O"}]}, "r_pm_per_V": {"r51": 0.8, "r42": 0.43, "r23": 0.38, "r13": 0.22, "r33": 0.11}, "electrons_parts_pm_per_V": {"r51": 0.06, "r42": 0.06, "r23": 0.06, "r13": 0.06, "r33": -0.11}, "ions_parts_pm_per_V": {"r51": 0.75, "r42": 0.36, "r23": 0.31, "r13": 0.16, "r33": 0.22}, "refractive_indices_for_light_polarised": {"along a": 1.985, "along b": 1.968, "along c": 1.959}}, "measured": ["Measured on Ga2O3 (Pna21): refractive index 1.98 (film, 273 nm, at 633 nm, spectroscopic ellipsometry).", "Measured on Ga2O3 (Pna21): refractive index 1.94 (film, 185 nm, at 633 nm, spectroscopic ellipsometry)."], "ground_state": {"method": "r²SCAN", "program": "dft", "energy_above_hull_meV_per_atom": 16, "magnetic_order": "none"}, "notes_on_the_results": {"notes": ["The electrons' response keeps r²SCAN's own gap, which is about 3.2 eV on its k-mesh, though a mesh can miss the band edges. The cell is clamped, as above its acoustic resonances, so the part that a piezoelectric strain adds is left out.", "The product n³r is largest for about the same light and field as r.", "The ratio of n³r to the clamped permittivity along the field is largest for about the same light and field as r.", "The remaining notes are on the crystal's structure and ground state.", "The crystal lies 16 meV per atom above another structure of this formula, a measured one (COD 2004987) in space group C2/m."]}, "run_times": {"this_property": ["r²SCAN DFPT Raman tensors and χ⁽²⁾ with their ground state (40 atoms, 12 k-points, 112-point k-mesh for the density and further k-points of its own for the field's response): 9.4 min on 16 vCPUs (AMD EPYC).", "r²SCAN DFPT Γ-point phonons, permittivity and Born charges with their ground state (40 atoms, 24 k-points, further k-points of its own for the field's response): 4.7 min on 16 vCPUs (AMD EPYC).", "Together these used 3.8 vCPU-hours."]}}